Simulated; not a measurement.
{"formula": "TiCu8Zn2", "space_group": "C2/m", "property": "electric field gradients and quadrupole couplings", "method": {"name": "r²SCAN", "program": "dft", "known_error": "In our tests on 74 crystals, 83 quadrupole couplings of various elements lay typically 10% from the measured ones, and within 25% four times in five, though small ones can be far off."}, "notes": ["The gradients are for atoms at rest. Vzz is the tensor's principal value of largest size. A coupling is the size of eQVzz/h, for the isotope's tabulated quadrupole moment Q (Stone, IAEA, INDC(NDS)-0833, 2021). A site's number counts its element's sites in the structure's order."], "caution": "Some of these results are doubtful; see the notes after them.", "values": {"sites": {"Ti": {"Vzz_1e21_V_per_m2": -1.84, "asymmetry": 0.88, "isotope": "49Ti", "quadrupole_coupling_size_MHz": 11.0, "highest_NQR_line_MHz": 2.17}, "Cu1": {"Vzz_1e21_V_per_m2": -1.3, "asymmetry": 0.42, "Vzz_axis": "at 31° to its shortest bond (to Cu)", "isotope": "63Cu", "quadrupole_coupling_size_MHz": 6.94, "highest_NQR_line_MHz": 3.57}, "Cu2": {"Vzz_1e21_V_per_m2": 1.99, "asymmetry": 0.65, "Vzz_axis": "along its bonds to Cu and Ti", "isotope": "63Cu", "quadrupole_coupling_size_MHz": 10.6, "highest_NQR_line_MHz": 5.65}, "Cu3": {"Vzz_1e21_V_per_m2": -1.81, "asymmetry": 0.0, "Vzz_axis": "at 76° to its shortest bond (to Zn)", "isotope": "63Cu", "quadrupole_coupling_size_MHz": 9.64, "highest_NQR_line_MHz": 4.82}, "Cu4": {"Vzz_1e21_V_per_m2": -0.46, "asymmetry": 0.18, "Vzz_axis": "towards a neighbouring Cu", "isotope": "63Cu", "quadrupole_coupling_size_MHz": 2.47, "highest_NQR_line_MHz": 1.24}, "Zn": {"Vzz_1e21_V_per_m2": -0.93, "asymmetry": 0.96, "isotope": "67Zn", "quadrupole_coupling_size_MHz": 2.74, "highest_NQR_line_MHz": 0.731}}}, "structure": {"cell": {"a": 13.06, "b": 3.652, "c": 5.877, "beta": 106.19}, "sites": [["Ti", "2a", 0, 0, 0], ["Cu", "4i", 0.0914, 0, 0.4609], ["Cu", "4i", 0.1823, 0, 0.9101], ["Cu", "4i", 0.3629, 0, 0.8099], ["Cu", "4i", 0.4544, 0, 0.2748], ["Zn", "4i", 0.2723, 0, 0.3534]], "relaxed_in": "r²SCAN", "starting_structure": "a calculated one from the Alexandria database"}, "ground_state": {"method": "r²SCAN", "program": "dft", "energy_above_hull_meV_per_atom": 35, "magnetic_order": "none"}, "notes_on_the_results": {"notes": ["At Cu4, a coarser mesh of k-points changes the gradient by 10%.", "By Löwdin's projections, Cu1's d orbitals hold 9.78 electrons, and dxy + dx²−y² − (dxz + dyz)/2 − dz² is −0.01, with z along the axis of Vzz; Cu2's d orbitals hold 9.78 electrons, and dxy + dx²−y² − (dxz + dyz)/2 − dz² is +0.03, with z along the axis of Vzz; Cu3's d orbitals hold 9.74 electrons, and dxy + dx²−y² − (dxz + dyz)/2 − dz² is −0.02, with z along the axis of Vzz. These counts move charge from anions to cations, so they compare only between sites with like neighbours, and to about 0.03 electron. A positive imbalance makes Vzz more positive, but uneven p orbitals, which aren't counted, often outweigh it.", "At Ti and Zn, a coarser mesh of k-points may change the gradient by up to a quarter, or by 0.04 × 10²¹ V/m² where it is small.", "Where the asymmetry is near 1, Vzz's sign and axis say little."]}, "run_times": {"this_property": ["r²SCAN single point with electric field gradients, 2 runs (11 atoms): 25 s (756 k-points) and 36 s (1,440 k-points) on 16 vCPUs (AMD EPYC).", "r²SCAN single point (11 atoms, 756 k-points): 25 s on 16 vCPUs (AMD EPYC).", "Together these used 23 vCPU-minutes."]}}